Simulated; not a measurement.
{"formula": "LaH2", "space_group": "Fm-3m", "property": "Bader charges", "method": {"name": "r²SCAN, with Bader's analysis of the density", "program": "our DFT code", "known_error": "In our tests on over 100 crystals, our DFT code's and VASP's mean charges of an element differed by 0.01 e in the median, and by about 0.3 e at most, in perchlorates, where our DFT code's match a calculation with all the electrons."}, "notes": ["A Bader charge is not an oxidation state: in a salt it's usually smaller, and in an alloy it also counts how the atoms share the space.", "Our own script averages the atoms' charges, and gives any maximum of the density on a bond between two like atoms of a non-metal or metalloid to those atoms.", "Electrons between the atoms, as in an electride, count as an atom's unless the density has a maximum there."], "values": {"mean_charges_e": {"La": 1.58, "H": -0.79}, "mean_basin_volumes_Å3": {"La": 24.3, "H": 10.6}}, "structure": {"cell": {"a": 5.666}, "sites": [["La", "4a", 0, 0, 0], ["H", "8c", 0.25, 0.25, 0.25]], "relaxed_in": "r²SCAN", "starting_structure": "a measured one from the Crystallography Open Database"}, "ground_state": {"method": "r²SCAN", "program": "our DFT code", "energy_above_hull_meV_per_atom": 0, "magnetic_order": "none"}, "run_times": {"this_property": ["Our DFT code, r²SCAN single point with Bader charges (3 atoms, 17×17×17 k-mesh): 3 s on 4 vCPUs (AMD EPYC)."]}}